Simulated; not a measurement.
{"formula": "PtSb2", "space_group": "Pa-3", "property": "Mössbauer parameters", "of": {"nucleus": "121Sb"}, "method": {"name": "r²SCAN", "program": "dft", "known_error": "In our tests its isomer shifts missed 16 measured ones by 0.5 mm/s on average, and its quadrupole couplings missed 83 measured ones of various elements, three of them Sb's, by 10% in the median."}, "notes": ["The parameters are for atoms at rest. Velocities are for the γ ray of 37.13 keV. The coupling is eQVzz, for the ground level's tabulated quadrupole moment Q of −543 mb (Stone, IAEA, INDC(NDS)-0833, 2021).", "The isomer shift is against InSb, from the density at the nucleus by a straight line that is fitted to the measured shifts of 16 sites. In our tests that line put InSb itself at +0.47 mm/s, and not at zero. How well it ranks similar crystals hasn't been tested.", "Spin–orbit coupling is left out, which can move the gradients at and beside Pt and Sb. In our tests it moved some heavy elements' by next to nothing, and Bi's in Bi₂Se₃ by over half."], "caution": "The crystal's structure or ground state is in some doubt; see the notes after the results.", "values": {"sites": {"Sb": {"isomer_shift_mm_per_s": -0.26, "quadrupole_coupling_mm_per_s": -2.62, "Vzz_1e21_V_per_m2": 5.97, "asymmetry": 0, "Vzz_axis": "along ⟨111⟩ (towards a neighbouring Sb)"}}}, "structure": {"cell": {"a": 6.504}, "sites": [["Pt", "4a", 0, 0, 0], ["Sb", "8c", 0.3755, 0.3755, 0.3755]], "relaxed_in": "r²SCAN", "starting_structure": "a measured one from the Crystallography Open Database"}, "ground_state": {"method": "r²SCAN", "program": "dft", "energy_above_hull_meV_per_atom": 0, "magnetic_order": "none"}, "notes_on_the_results": {"notes": ["By Löwdin's projections, Sb's valence shell holds 1.71 s and 3.30 p electrons, of which the p orbital along the axis of Vzz holds 1.00 electrons, and the two across it 1.15 each on average. These counts move charge from anions to cations, so they compare only between sites with like neighbours, and to about 0.03 electron. In our tests an imbalance of under 0.2 electron followed the gradient poorly. In a few test crystals an s electron was worth about −19 mm/s of shift, and a p electron +1.", "The remaining notes are on the crystal's structure and ground state.", "The ground state's bands, in r²SCAN, touch or overlap only slightly, and that functional can close a real gap."]}, "run_times": {"this_property": ["r²SCAN single point with electric field gradients, 2 runs (12 atoms): 15 s (432 k-points) and 21 s (686 k-points) on 4 vCPUs (AMD EPYC).", "r²SCAN single point (12 atoms, 432 k-points): 18 s on 4 vCPUs (AMD EPYC).", "Together these used 3.6 vCPU-minutes."]}}